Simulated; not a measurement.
{"step": "CH2NCH2* → CH2N* + CH2*", "face": "HfN(100)", "about": "Part of a network of reactions for the thermal atomic layer deposition of HfN on itself. The slab was cut from the crystal at rev-vdW-DF2's lattice (a = 4.529 Å), and is 6.9 Å thick, with its lowest 50% of atoms held and Hf and N outermost. In rev-vdW-DF2 it had the lowest surface energy of 6 endings with the film's own formula, of 6 low-index faces that aren't polar, each in its smallest cell. In rev-vdW-DF2's tests of this slab with Cl, CO and an adatom, a finer k-mesh than the energies' moved an energy of adsorption by up to 0.02 eV (1.1%), a wider cell (where the site was the same) by 0.01 eV (0.6%), and more held layers by 0.07 eV (3.0%), where the percentages are of those energies' mean size. Its low work function can bring the program's warning of density in the vacuum, but 7.5 Å more vacuum moved the energies of NH₃, NH₂ and Br by at most 0.001 eV (0.1% of their binding). Vibrations are taken on a rigid slab, so by the reduced mass the stretch of a bond to one of its N, other than H's, can be a quarter or more too low.", "method": "Plane-wave PAW DFT in our DFT code. rev-vdW-DF2 made the structures and vibrations, from starts that learned potentials proposed, and r²SCAN+rVV10, optB88-vdW and RPBE are single points on those structures. optB88-vdW is close kin to rev-vdW-DF2, so their agreement shows little, and RPBE has no dispersion, so it binds large fragments too weakly. A star marks what is adsorbed. Each fragment is alone in its cell on a clean face, where a film that grows is crowded and rough. Energies are electronic, with no zero-point energy unless they say so. The slab is Hf40N40, with its lowest 40 atoms held, in a cell of 1.03 nm² by 25 Å, with a dipole correction. Its k-mesh is 2×2 shifted for structures and 3×3 for energies, which are extrapolated from a Gaussian smearing of 0.2 eV. Each energy had a search for lower electronic states. rev-vdW-DF2's also tested for a magnet, and the other methods have spin only where it found one. Wavenumbers are with the slab held still, so by the reduced mass the stretch of a bond to one of its atoms is too low, by up to about half where that atom is much the lighter. Reactants and products are each at their lowest found, and apart, from runs that aren't among those timed here. Atoms count as bonded within 1.22 times the sum of their covalent radii plus 0.1 Å, and hollows of different stacking aren't told apart.", "search": "The learned potential PET-MAD began 18 scans and 40 guesses with the bonds half made, and refined the lowest, which it also tried at 24 other places. Another learned potential climbed from 32 copies of the lowest tops. DFT tried 2 of the lowest paths, and a lower one may exist. Moves between sites and conformers are taken to be faster than the step. One calculator jumped between all these structures, which is the likely cause of any warning on its trajectory's energy.", "known_errors": ["Against 15 barriers of small molecules on Ru, Rh, Ir and NiAl, derived from measurements (three are those of functionals that match molecular beams, one of them RPBE), the mean absolute error was 0.41 eV (46% of the mean size) in rev-vdW-DF2, 0.50 (55%) in r²SCAN+rVV10, 0.35 (39%) in optB88-vdW and 0.16 (18%) in RPBE. On average rev-vdW-DF2 put the 7 from the gas 0.56 eV (77%) too low, the 5 splittings on the surface 0.29 eV (31%) too low and the 3 recombinations 0.28 eV (22%) too high. In rev-vdW-DF2, 29 differences between them of over 0.2 eV (0.87 on average) were 58% off, and 86% had the right sign. So rev-vdW-DF2 missed our pass mark (0.2 eV and 25%, with differences under 50% off and 85% right in sign). RPBE met it. Trends between faces are barely tested. No measured case had a halogen, a precursor or a large ligand, or was on Mo or a silicide.", "A random 162 steps were searched again on PET-MAD alone, about three times as hard and from another seed. In rev-vdW-DF2 its top was over 0.1 eV lower (about 14% of a typical barrier) in 24, and that much higher in 11. Only 10 of the lower ones were converged saddles that lead to the products, and those were at most 0.5 eV lower.", "As a test of the program alone, VASP made r²SCAN+rVV10 single points on the same structures for 1099 steps of smaller fragments without spin. Its barriers differed from our DFT code's by a mean 0.004 eV (0.6% of their mean size), and by at most 0.03."], "outcome": "The top is a saddle that was converged on DFT's forces, with a negative curvature along its mode. DFT relaxations from its two sides gave the structures before and after it. Those could stop at 0.05 eV/Å, so either may be a shelf and no true minimum.", "top_above_the_reactants_eV": {"rev-vdW-DF2": 1.07, "r²SCAN+rVV10": 0.84, "optB88-vdW": 0.97, "RPBE": 1.12, "range": "0.28 eV, 28% of their mean size (0.23 eV without RPBE)"}, "reaction_energy_eV": {"rev-vdW-DF2": 0.4, "r²SCAN+rVV10": 0.12, "optB88-vdW": 0.26, "RPBE": 0.1, "range": "0.30 eV, 136% of their mean size (0.28 eV without RPBE)", "signs": "agree"}, "rates": {"about": "By transition-state theory, at kT/h over the highest in free energy of the top and the two sides, with no tunnelling, diffusion or count of equivalent paths. Where two fragments meet, a constant is per site, and is to be multiplied by both coverages. The adsorbate's atoms vibrate harmonically on a rigid slab, with imaginary modes and those under 50 cm⁻¹ raised to that, which understates the entropy of what is loosely bound.", "°C": [200, 300, 400], "forward": {"rev-vdW-DF2_zero_point_change_to_the_top_eV": -0.13, "rev-vdW-DF2_prefactor_over_the_top_at_300_°C_per_s": "4.5e+12", "log10_rate_constant_per_s": {"rev-vdW-DF2": [2.6, 4.4, 5.7], "r²SCAN+rVV10": [5.0, 6.4, 7.4], "optB88-vdW": [3.6, 5.3, 6.4], "RPBE": [2.1, 4.0, 5.3], "range": [2.9, 2.4, 2.1], "range_without_RPBE": [2.4, 2.0, 1.7]}}, "backward": {"rev-vdW-DF2_zero_point_change_to_the_top_eV": 0.02, "rev-vdW-DF2_prefactor_over_the_top_at_300_°C_per_s": "2.7e+11", "log10_rate_constant_per_s": {"rev-vdW-DF2": [4.1, 5.4, 6.2], "r²SCAN+rVV10": [3.5, 4.9, 5.8], "optB88-vdW": [3.6, 5.0, 5.9], "RPBE": [0.4, 2.3, 3.6], "range": [3.7, 3.1, 2.6], "range_without_RPBE": [0.6, 0.5, 0.4]}}}, "in_rev-vdW-DF2": {"apart": {"CH2NCH2*": "C to 1 Hf; N to 1 Hf", "CH2*": "C to 2 Hf", "CH2N*": "N to 1 Hf"}, "along_the_path": {"before": {"eV_against_the_top_on_the_structures_mesh": -0.9, "parting_N4–C5_Å": 1.45, "bonded": "C to 1 Hf; N to 2 Hf; C to 2 Hf"}, "top": {"eV_against_the_top_on_the_structures_mesh": 0.0, "parting_N4–C5_Å": 2.11, "bonded": "C to 1 Hf; N to 2 Hf; C to 2 Hf"}, "after": {"eV_against_the_top_on_the_structures_mesh": -0.62, "parting_N4–C5_Å": 2.91, "bonded": "N to 2 Hf; C to 2 Hf"}}, "at_the_top": {"bonds_to_the_slab_Å": {"C1–Hf(s)": [2.4], "N4–Hf(s)": [2.02, 2.55], "C5–Hf(s)": [2.33, 2.5]}, "own_bonds_Å": {"C1–H2": 1.1, "C1–H3": 1.12, "C1–N4": 1.35, "C5–H6": 1.1, "C5–H7": 1.11}, "bader_charge_e": -1.59, "bader_charges_e": {"C1": 0.15, "H2": 0.01, "H3": -0.03, "N4": -1.13, "C5": -0.57, "H6": -0.0, "H7": -0.02}, "work_function_eV": {"clean": 2.87, "with_it": 3.25}, "d_band_centre_of_the_bonded_atoms_when_clean_eV": 1.44, "largest_move_of_a_slab_atom_Å": 0.38, "wavenumbers_cm-1": "326i 127 202 224 299 349 407 445 493 511 753 788 898 1075 1261 1316 1414 2716 2919 2960 3023", "structure_Å": "C1 0.00 0.00 2.42; H2 0.44 0.36 3.37; H3 -1.11 0.19 2.40; N4 0.42 -1.15 1.86; C5 -0.92 -2.78 2.00; H6 -1.45 -2.09 2.68; H7 -0.36 -3.51 2.61; Hf(s) -0.09 0.64 0.12; Hf(s) 0.78 -2.29 0.22; Hf(s) -2.12 -3.31 0.07"}}, "run_times": ["a search for a fragment's poses with the learned potential PET-MAD (87 atoms): 634 s on 16 vCPUs (Intel Xeon).", "a search for a step's saddles with the learned potential PET-MAD (87 atoms): 600 s on 16 vCPUs (AMD EPYC).", "rev-vdW-DF2 search for a saddle and its ends in our DFT code, with the learned potential PET-MAD choosing the steps (87 atoms): 1,626 s on 16 vCPUs (Intel Xeon).", "rev-vdW-DF2 relaxation of a slab in our DFT code (80 atoms): 41 s on 16 vCPUs (AMD EPYC).", "rev-vdW-DF2 single point on a slab in our DFT code, with a search for lower electronic states, 3 runs (80 to 87 atoms): 50 to 893 s each on 16 vCPUs (AMD EPYC, Intel Xeon).", "r²SCAN+rVV10 single point on a slab in our DFT code, with a search for lower electronic states, 2 runs (80 to 87 atoms): 185 to 216 s each on 16 vCPUs (AMD EPYC).", "optB88-vdW single point on a slab in our DFT code, with a search for lower electronic states, 2 runs (80 to 87 atoms): 68 to 674 s each on 16 vCPUs (AMD EPYC, Intel Xeon).", "RPBE single point on a slab in our DFT code, with a search for lower electronic states, 2 runs (80 to 87 atoms): 60 to 86 s each on 16 vCPUs (AMD EPYC).", "searches for saddles and their ends with a learned potential, and not DFT (87 atoms): 16 s on one shared H100.", "rev-vdW-DF2 force constants of an adsorbate by finite differences in our DFT code, 2 runs (87 atoms): 372 to 408 s each on 16 vCPUs (AMD EPYC)."]}